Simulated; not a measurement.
{"film": "amorphous Zr₂Al₂O₇", "guest": "Cd", "charge": "+2", "method": "Plane-wave PAW DFT in our DFT code, at Γ, in fixed periodic cells with one added atom of the guest. Many starts were proposed by a learned potential, and r²SCAN found every structure here, with a cutoff of 330 eV, coarse grids and a held total spin. Energies are single points at those structures, with a free spin and the program's search for lower electronic states, in r²SCAN, r²SCAN+rVV10 and PBEsol at 570 eV, and in HSE06 and DD-PBE0 at 510 eV. (The cutoffs are smooth, and the program's warnings quote their upper ends, 10% higher.) Another method may prefer another site, spin or path than r²SCAN's. DD-PBE0 is PBE0 with 1/ε∞ of exact exchange, here 0.26. A full shell with a wide gap was tested for a magnetic state only in r²SCAN. There is no spin–orbit coupling, and no thermal or zero-point term. A cell's highest filled and lowest empty Kohn–Sham levels are given where they lie at the guest, shifted for its images, which can put them outside the gap.", "cells": "The film is modelled by 6 periodic cells, with no surface, which were chosen from 8 for a low energy and a wide gap. First the learned potential PET-MAD-S 1.6 quenched them from the melt at a median rate of about 60 K/ps, with springs to keep hot anions from pairing. r²SCAN, in an earlier build of our DFT code, then aged each by keeping whichever of over 100 local disturbances lowered it, and r²SCAN+rVV10 relaxed it to zero stress. This record uses 2 of them.", "check_against_measurements": "This film and charge haven't been checked. In the method's main check, which it missed, singly charged ions' barriers in SiO₂ and As₂Se₃ were about a quarter too low. Six looser comparisons were from 56% too low to 31% too high, and four disputed or doubtful measurements were missed by factors of 2 to 9.", "known_errors": "Cells' barriers scatter by a median 21% of their mean. A missed chain leaves a barrier too high, and a missed site too low. Searched twice as hard from another seed, 11 barriers under 2.8 eV moved by a mean of 7% (37% at worst). Higher ones are usually too high: 11 moved by a mean of 12% (39% at worst), mostly downwards. The RPA, at r²SCAN's structures, differed from 113 full shells' barriers by a mean of 4%, and VASP's r²SCAN from 14 barriers by 1%. In cells four times as large, 9 barriers at charge +1 moved by a mean of 1.4%, and 3 other saddles weren't found again. Real films have rarer and deeper traps, and other defects, than a few small cells do.", "film_alone": {"atoms_in_a_cell": {"Al": 20, "O": 70, "Zr": 20}, "density_g_per_cm3": 4.74, "r²SCAN_permittivity_at_Γ_as_a_median_of_three_cells": {"static": 15.85, "optical": 3.91}, "gap_at_Γ_eV": {"r²SCAN": 4.27, "r²SCAN+rVV10": 4.26, "PBEsol": 3.74, "HSE06": 5.4, "DD-PBE0": 6.26}}, "definitions": "A cell's barrier is the highest top on the lowest chain of hops found that takes the guest from its lowest site to a site at least 10 Å away, and counts from the lowest site. The search, in r²SCAN, pulled the guest from the low sites in many directions, ran elastic bands between some of them, converged the saddles that mattered, and relaxed to both sides of each. The other methods were run only at the first site and r²SCAN's one or two highest tops, so they can miss their own highest. It's that atom's own barrier, with no field and no other defect. The charge is the whole cell's, and the barrier has no correction for its images. The film's strain energy is that of its atoms as they stand, with the guest taken away, over the untouched film. Its lasting change compares the last site with the first, each emptied and relaxed. Two of the film's atoms count as bonded up to 0.33 Å over their covalent radii's sum, unless both are Si, Ge, B or P and they share two or more N, O or C neighbours. A bond is listed as broken or made only if their distance also changes by over 0.5 Å, and a metal's contacts with metals, Si or Ge aren't listed.", "this_charge's_mean_energy_over_the_stablest_at_mid-gap_eV": {"r²SCAN": 0.0, "HSE06": 0.0}, "methods_spread_percent_of_r²SCAN's": 10, "methods_agree_on_the_cells'_order": true, "rates": {"about": "log₁₀ of the rate a second of such a move, from each method's mean barrier, with an assumed prefactor of 10¹³ a second, no field, and the film and the charge unchanged. An error of 0.2 eV is 1.5 powers of ten at 400 °C.", "100 °C": {"r²SCAN": -23.5, "r²SCAN+rVV10": -23.3, "PBEsol": -21.3, "HSE06": -24.8, "DD-PBE0": -25.0, "r²SCAN's_slowest_and_fastest_cells": [-29.5, -17.5]}, "400 °C": {"r²SCAN": -7.2, "r²SCAN+rVV10": -7.1, "PBEsol": -6.0, "HSE06": -8.0, "DD-PBE0": -8.0, "r²SCAN's_slowest_and_fastest_cells": [-10.5, -3.9]}}, "by_cell": {"cell 1": {"search": "8 paths that a learned potential proposed, 1873 pulls and 78 bands met 410 sites and 150 converged saddles, in 63,624 force calls, of which the last 10,164 gained little or nothing. It had gone on from a lower site that was found after it first ended.", "r²SCAN": {"lowest_site": {"film's_bonds_changed": {"broken": {"Al–O": 10, "Zr–O": 21}, "made": {"Al–O": 10, "Zr–O": 24}}, "neighbours_Å": "O 2.17, O 2.21, O 2.22, O 2.39, O 2.42, O 2.67", "guest's_Bader_charge_e": 1.3, "cell's_moment_μB": 0, "film's_strain_energy_eV": 1.26, "atoms_within_3.6_Å_of_the_guest_xyz": "O -0.52 1.17 -1.75; O 1.03 1.54 1.21; O -1.04 -1.95 -0.26; O 2.37 0.01 -0.35; O 0.96 -1.72 1.41; O -1.13 -0.13 2.42; O -2.83 0.67 -0.01; Al 2.46 1.80 0.06; Zr -1.01 -2.20 1.96; Zr 2.34 -0.29 2.12; Al -0.30 2.93 -1.39; O 1.55 2.57 -1.38; O -1.78 -1.23 -2.52; Zr -3.00 -1.31 -0.71; O 1.85 -2.44 -1.43; Al 2.80 -0.95 -1.75; Al -0.01 2.94 1.80; Zr -0.17 -2.63 -2.24"}, "highest_top": {"distance_from_the_lowest_site_Å": 7.6, "film's_bonds_changed_since_then": {"broken": {"Al–O": 2, "Zr–O": 2}, "made": {"Al–O": 3, "Zr–O": 3}}, "neighbours_Å": "O 2.11, O 2.22, O 2.24, O 2.38, O 2.55, Al 2.61, O 2.64, O 2.66", "guest's_Bader_charge_e": 1.26, "cell's_moment_μB": 0, "film's_strain_energy_eV": 2.89, "atoms_within_3.6_Å_of_the_guest_xyz": "O -1.27 1.52 -0.73; O -0.68 -0.17 2.10; O 1.75 -1.16 -0.78; O 1.81 0.23 1.52; O -0.05 -2.46 0.67; Al 1.75 -1.58 1.11; Al 0.90 -0.95 -2.29; O 0.52 0.78 -2.47; O -2.54 -0.50 0.62; O -0.57 -1.79 -1.95; Zr -2.06 1.38 1.44; Al 0.33 2.38 -1.67; O 1.30 2.65 -0.27; Zr -1.75 -2.06 2.04; O -0.73 2.92 1.59; Al -0.93 -3.19 -0.86; Zr 0.73 0.96 3.30"}, "hops": [{"top_eV": 1.63, "top_is": "the highest point of a pull or a band, as no saddle converged", "neighbours_at_the_top_Å": "O 2.00, O 2.16, O 2.27, O 2.34, O 2.66", "next_site_eV": 0.41, "neighbours_there_Å": "O 2.16, O 2.18, O 2.34, O 2.46, O 2.56", "guest_moves_Å": 0.2, "film's_largest_move_Å": 0.9}, {"top_eV": 2.05, "neighbours_at_the_top_Å": "O 2.13, O 2.28, O 2.33, O 2.34, O 2.55", "next_site_eV": 1.67, "neighbours_there_Å": "O 2.13, O 2.15, O 2.20, O 2.25, O 2.31", "guest_moves_Å": 3.3, "film's_largest_move_Å": 2.1, "lesser_sites_passed": 1}, {"top_eV": 3.08, "neighbours_at_the_top_Å": "O 2.00, O 2.17, O 2.31, O 2.41, Al 2.52, O 2.63, O 2.65", "next_site_eV": 2.18, "neighbours_there_Å": "O 2.19, O 2.21, O 2.21, O 2.22, O 2.64", "guest_moves_Å": 3.3, "film's_largest_move_Å": 2.0, "lesser_sites_passed": 1}, {"top_eV": 2.56, "neighbours_at_the_top_Å": "O 2.16, O 2.19, O 2.23, O 2.24, O 2.51", "next_site_eV": 2.19, "neighbours_there_Å": "O 2.17, O 2.20, O 2.22, O 2.23", "guest_moves_Å": 0.2, "film's_largest_move_Å": 1.1, "lesser_sites_passed": 1}, {"top_eV": 3.14, "neighbours_at_the_top_Å": "O 2.11, O 2.22, O 2.24, O 2.38, O 2.55, Al 2.61, O 2.64, O 2.66", "next_site_eV": 1.99, "guest_moves_Å": 4.4, "film's_largest_move_Å": 0.8, "lesser_sites_passed": 2}, {"top_eV": 2.95, "neighbours_at_the_top_Å": "O 2.02, O 2.07, O 2.13, O 2.33, O 2.45, Al 2.54", "next_site_eV": 2.74, "neighbours_there_Å": "O 2.11, O 2.12, O 2.18, O 2.35, O 2.45, O 2.55, Al 2.67", "guest_moves_Å": 2.7, "film's_largest_move_Å": 1.2, "lesser_sites_passed": 1}], "film's_bonds_changed_at_the_end": {"broken": {"Al–O": 1, "Zr–O": 6}, "made": {"Al–O": 1, "Zr–O": 7}}, "lasting_change_in_the_film_eV": -0.27}}, "cell 2": {"search": "4 paths that a learned potential proposed, 666 pulls and 26 bands met 184 sites and 65 converged saddles, in 22,956 force calls, of which the last 1,453 gained little or nothing.", "r²SCAN": {"lowest_site": {"film's_bonds_changed": {"broken": {"Al–O": 7, "Zr–O": 6}, "made": {"Al–O": 7, "Zr–O": 7}}, "neighbours_Å": "O 2.05, O 2.16, O 2.19, O 2.24, O 2.42", "guest's_Bader_charge_e": 1.28, "cell's_moment_μB": 0, "film's_strain_energy_eV": 2.26, "atoms_within_3.6_Å_of_the_guest_xyz": "O 0.18 -2.04 -0.08; O -1.59 1.23 -0.78; O 1.39 1.63 -0.46; O 0.27 1.11 1.93; O 1.10 -0.52 -2.09; Al 0.89 2.64 1.26; Al -2.87 1.13 0.41; O -2.46 0.25 1.95; Zr 2.15 -2.18 -0.98; Zr 0.02 2.77 -1.71; Al 2.46 0.83 -1.98; Zr -0.44 -0.01 3.31; O -1.90 -1.18 -2.62; O -0.29 3.48 0.22; O 2.52 -2.21 1.09; Zr -1.01 -3.27 0.91; O -0.94 1.34 -3.18"}, "highest_top": {"distance_from_the_lowest_site_Å": 4.7, "film's_bonds_changed_since_then": {"broken": {"Al–O": 4, "Zr–O": 8}, "made": {"Al–O": 3, "Zr–O": 9}}, "neighbours_Å": "O 2.08, O 2.11, O 2.16, O 2.36, Al 2.55", "guest's_Bader_charge_e": 1.23, "cell's_moment_μB": 0, "film's_strain_energy_eV": 2.08}, "hops": [{"top_eV": 1.64, "top_is": "the highest point of a pull or a band, as no saddle converged", "neighbours_at_the_top_Å": "O 2.04, O 2.11, O 2.25, O 2.27", "next_site_eV": 0.46, "guest_moves_Å": 2.4, "film's_largest_move_Å": 2.4, "lesser_sites_passed": 3}, {"neighbours_at_the_top_Å": "O 2.08, O 2.11, O 2.16, O 2.36, Al 2.55", "next_site_eV": 1.09, "neighbours_there_Å": "O 2.12, O 2.15, O 2.18, O 2.20, O 2.27", "guest_moves_Å": 4.2, "film's_largest_move_Å": 0.6}, {"top_eV": 1.8, "neighbours_at_the_top_Å": "O 2.05, O 2.11, O 2.16, O 2.37, O 2.60, O 2.63", "next_site_eV": 1.18, "neighbours_there_Å": "O 2.10, O 2.12, O 2.28, O 2.31, O 2.44, O 2.58", "guest_moves_Å": 2.1, "film's_largest_move_Å": 1.0}, {"top_eV": 2.19, "neighbours_at_the_top_Å": "O 2.08, O 2.16, O 2.19, O 2.35, O 2.39, Zr 2.78", "next_site_eV": 1.49, "guest_moves_Å": 3.6, "film's_largest_move_Å": 0.6}], "film's_bonds_changed_at_the_end": {"broken": {"Al–O": 6, "Zr–O": 9}, "made": {"Al–O": 7, "Zr–O": 10}}, "lasting_change_in_the_film_eV": -0.92}}}, "doubts": ["Some of these results are doubtful; see the notes after them."], "notes_on_the_results": {"doubts": ["The search in cell 2 was still finding lower chains or sites near its end."]}, "run_times": ["further relaxations at one charge, in r²SCAN at the searches' cutoff, in our DFT code, 2 runs (111 atoms): 86 to 91 s each on one H100.", "a stretch of the search for hops, in r²SCAN at the searches' cutoff, in our DFT code, 11 runs (111 atoms): 282 to 2,410 s each on one H100.", "searches for saddles and their ends with a learned potential, and not DFT, 6 runs (111 atoms): 288 to 640 s each on one shared H100.", "saddles from proposed paths, in r²SCAN at the searches' cutoff, in our DFT code, 3 runs (111 atoms): 72 to 97 s each on one H100.", "relaxations of the film with the guest taken out, in r²SCAN at the searches' cutoff, in our DFT code, 3 runs (110 atoms): 241 to 494 s each on 4 vCPUs (AMD EPYC 9755).", "single points in r²SCAN, with the search for lower states, in our DFT code, 9 runs (110 to 111 atoms): 80 to 552 s each on 8 vCPUs (AMD EPYC 9755).", "bands that could complete a lower chain, in r²SCAN at the searches' cutoff, in our DFT code, 4 runs (111 atoms): 35 to 45 s each on one H100.", "single points in r²SCAN, then r²SCAN+rVV10, then PBEsol, with the search for lower states, in our DFT code, 6 runs (111 atoms): 120 to 169 s each on 8 vCPUs (AMD EPYC 9755).", "single points in HSE06, then DD-PBE0, with the search for lower states, in our DFT code, 6 runs (111 atoms): 16 to 33 s each on one H100."]}